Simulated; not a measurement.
{"material": "amorphous Al₇₂B₂₃Ca₅ oxide", "family": "silicate glasses and oxynitrides", "design": {"base": "Al", "second": "Ca", "second_percent": 5, "third": "B", "third_percent": 23, "fourth": null, "fourth_percent": 0, "nitrogen": 0}, "nominal_atomic_percent": {"Al": 29.09, "B": 9.29, "Ca": 2.02, "O": 59.6}, "method": "One cell of this glass, which learned potentials quenched from the melt and DFT then relaxed. One cell's values scatter about the glass's. Springs kept the hot anions from pairing. So fast a quench leaves more disorder than a real glass has, and the composition may really crystallise or unmix. VASP then calculated the cells in r²SCAN+rVV10 at one k-point, without spin. A cell counts as relaxed if no force is over 0.15 eV/Å. A learned potential proposes how the ions follow a strain or a field, and directions in which it slides are pinned. That can leave one cell's modulus a fifth too high. The moduli are Voigt's averages, an upper bound. Neighbours are counted within 1.32 times the cation's usual distance to its three nearest anions, and their means are over the cations. The mean bond length averages each kind of bond's median. The formation energy is from the elements' crystals and molecules, whose runs had their own cutoff and k-meshes, with no correction. The electrons' responses are plain r²SCAN's. The spectrum is of independent electrons on a finer mesh, with the empty bands raised by HSE06's shift. Tauc's line is fitted where α is 30,000 to 200,000 per cm, and no gap is given where it ends well below the cells' lowest transitions. The index is at 633 nm, from ε∞ in a finite field, with that spectrum's dispersion.", "check_against_measurements": {"summary": "Against measurements on dense films and bulk glasses of oxides and oxynitrides, this method's mean error, and its root-mean-square error in a change, were: density 1% low and 5% (45 cases); Young's modulus 18% low and 21% (29 cases); index 1% high and 3% (34 cases); dielectric constant κ 3% low and 37% (76 cases); Tauc gap 13% low and 23% (31 cases, and 1 with no value). Over amorphous materials of all sorts, they were 1% high and 2% for 50 bond lengths, and 1% high and 13% for 53 coordination numbers. No formation energy or thermal conductivity was compared.", "properties": {"density": {"bar": "met", "least_change_taken_as_resolved": "12%"}, "Young's modulus": {"bar": "missed, with an error in a change of 21% (23% among films), against a bar of 11% and 64% for predicting no change", "least_change_taken_as_resolved": "26%"}, "refractive index": {"bar": "missed, with an error in a change of 4.1% among films, against a bar of 3.5% and 19% for predicting no change", "least_change_taken_as_resolved": "7%"}, "dielectric constant κ": {"bar": "missed, with an error in a change of 37% (45% among films), against a bar of 15% and 90% for predicting no change", "least_change_taken_as_resolved": "45%"}, "Tauc gap": {"bar": "missed, with an error in a change of 23%, against a bar of 9% and 39% for predicting no change", "least_change_taken_as_resolved": "26%"}, "mean bond length": {"bar": "missed, with an error in a change of 2.7% among films, against a bar of 2% and 22% for predicting no change", "least_change_taken_as_resolved": "4%"}, "mean coordination number": {"bar": "missed, with an error in a change of 13% (15% among films), against a bar of 10% and 69% for predicting no change", "least_change_taken_as_resolved": "17%"}}}, "atoms_in_the_cell": {"Al": 29, "B": 9, "Ca": 2, "O": 59}, "density_g_per_cm3": 2.805, "youngs_modulus_gpa": 105.858, "mean_coordination": 4.225, "mean_bond_length_angstrom": 1.78, "formation_energy_ev_per_atom": -3.069, "bulk_modulus_gpa": 69.289, "shear_modulus_gpa": 42.501, "failures": [], "structure_from_the_learned_potential": {"cubic_cell_side_angstrom": 10.424, "positions_angstrom": {"Al": [[3.428, 7.64, 3.603], [2.167, 8.205, 8.731], [2.362, 1.657, 1.886], [6.022, 3.275, 9.563], [4.937, 4.232, 6.442], [3.713, 2.22, 7.792], [9.162, 9.087, 4.119], [5.42, 0.019, 5.941], [1.76, 5.58, 0.448], [1.079, 7.992, 5.748], [9.962, 7.352, 1.49], [8.717, 7.457, 6.93], [8.496, 6.298, 4.194], [0.61, 5.858, 8.251], [6.626, 0.874, 8.175], [2.3, 2.933, 4.926], [3.668, 0.227, 3.682], [1.556, 0.98, 8.873], [6.216, 4.144, 3.905], [5.525, 1.851, 1.588], [5.733, 7.267, 5.898], [7.877, 0.556, 1.042], [8.816, 2.44, 8.544], [0.529, 0.764, 5.607], [7.704, 2.384, 5.869], [1.01, 5.758, 3.654], [4.656, 9.307, 8.257], [7.5, 8.818, 9.494], [8.091, 5.922, 9.555]], "B": [[2.598, 10.221, 6.43], [3.543, 3.791, 0.618], [9.036, 10.229, 7.765], [3.501, 5.062, 3.644], [0.991, 9.808, 0.503], [9.1, 1.334, 3.484], [0.081, 3.458, 9.598], [0.005, 3.5, 6.472], [6.537, 10.271, 3.394]], "Ca": [[8.034, 4.043, 1.535], [4.959, 6.103, 9.161]], "O": [[4.567, 4.601, 4.341], [3.505, 3.084, 6.197], [8.468, 0.678, 8.686], [9.959, 5.404, 4.465], [9.128, 3.07, 6.859], [6.264, 3.014, 2.641], [2.473, 3.329, 1.35], [6.993, 7.222, 9.111], [0.493, 8.779, 1.173], [0.623, 2.643, 5.534], [2.253, 1.58, 3.767], [6.805, 4.771, 9.991], [0.668, 4.493, 7.052], [3.45, 6.05, 2.75], [7.07, 2.604, 8.25], [6.432, 3.574, 5.605], [0.822, 6.038, 1.893], [9.736, 8.189, 5.598], [3.425, 5.072, 0.145], [1.254, 9.704, 9.482], [8.992, 1.419, 2.127], [9.833, 0.291, 6.847], [1.419, 6.819, 9.648], [7.541, 9.595, 3.955], [6.851, 1.87, 0.249], [5.107, 5.924, 6.844], [4.727, 3.108, 0.442], [8.483, 2.182, 4.319], [1.285, 7.296, 7.326], [9.251, 6.219, 8.127], [2.981, 9.351, 7.483], [7.02, 0.813, 6.381], [0.949, 4.469, 9.68], [2.952, 1.839, 9.285], [1.296, 0.638, 0.955], [4.811, 3.626, 8.205], [8.931, 6.289, 0.591], [5.6, 8.842, 6.765], [7.369, 5.307, 3.356], [8.602, 8.931, 7.959], [1.943, 1.012, 7.035], [8.326, 9.436, 0.435], [3.655, 0.147, 5.536], [4.889, 7.57, 4.474], [3.098, 9.19, 3.012], [6.485, 0.274, 2.102], [6.144, 9.874, 9.149], [1.514, 9.678, 5.589], [1.819, 7.145, 4.431], [9.208, 7.636, 3.105], [9.949, 0.31, 4.09], [5.481, 0.231, 4.169], [4.012, 1.125, 2.102], [4.872, 0.827, 7.623], [3.884, 8.062, 9.254], [9.162, 3.679, 9.805], [2.25, 4.465, 4.012], [7.55, 6.916, 5.695], [0.226, 2.197, 9.016]]}}, "structure_relaxed_by_dft": {"cubic_cell_side_angstrom": 10.407, "positions_angstrom": {"Al": [[3.418, 7.637, 3.58], [2.169, 8.187, 8.727], [2.351, 1.65, 1.88], [6.006, 3.275, 9.528], [4.918, 4.23, 6.415], [3.693, 2.212, 7.767], [9.148, 9.07, 4.119], [5.418, 0.02, 5.928], [1.762, 5.577, 0.46], [1.08, 7.974, 5.742], [9.938, 7.338, 1.494], [8.693, 7.44, 6.926], [8.478, 6.281, 4.192], [0.618, 5.847, 8.246], [6.613, 0.875, 8.17], [2.293, 2.932, 4.904], [3.665, 0.221, 3.665], [1.556, 0.976, 8.868], [6.208, 4.124, 3.9], [5.511, 1.84, 1.566], [5.719, 7.263, 5.882], [7.871, 0.558, 1.029], [8.803, 2.441, 8.541], [0.529, 0.767, 5.605], [7.693, 2.386, 5.877], [1.0, 5.748, 3.659], [4.653, 9.283, 8.256], [7.493, 8.796, 9.483], [8.078, 5.913, 9.534]], "B": [[2.603, 10.2, 6.423], [3.538, 3.778, 0.6], [9.027, 10.216, 7.759], [3.496, 5.062, 3.634], [0.986, 9.784, 0.507], [9.084, 1.343, 3.485], [0.088, 3.447, 9.604], [0.011, 3.502, 6.46], [6.525, 10.251, 3.374]], "Ca": [[8.002, 4.034, 1.525], [4.954, 6.092, 9.132]], "O": [[4.566, 4.605, 4.336], [3.497, 3.08, 6.173], [8.45, 0.683, 8.679], [9.94, 5.389, 4.481], [9.117, 3.071, 6.856], [6.231, 2.998, 2.635], [2.469, 3.323, 1.347], [6.983, 7.208, 9.066], [0.496, 8.753, 1.18], [0.625, 2.637, 5.523], [2.255, 1.58, 3.751], [6.794, 4.766, 9.968], [0.681, 4.487, 7.051], [3.452, 6.048, 2.733], [7.059, 2.607, 8.225], [6.415, 3.563, 5.599], [0.811, 6.026, 1.902], [9.719, 8.171, 5.598], [3.422, 5.061, 0.127], [1.252, 9.682, 9.466], [8.969, 1.429, 2.125], [9.828, 0.297, 6.848], [1.418, 6.811, 9.643], [7.531, 9.577, 3.934], [6.841, 1.865, 0.232], [5.082, 5.921, 6.817], [4.726, 3.098, 0.426], [8.469, 2.19, 4.326], [1.298, 7.279, 7.317], [9.239, 6.2, 8.116], [2.986, 9.331, 7.48], [7.016, 0.806, 6.373], [0.944, 4.47, 9.676], [2.951, 1.845, 9.278], [1.281, 0.643, 0.947], [4.794, 3.625, 8.179], [8.908, 6.283, 0.59], [5.595, 8.829, 6.757], [7.36, 5.285, 3.352], [8.591, 8.913, 7.95], [1.957, 1.019, 7.033], [8.324, 9.414, 0.437], [3.655, 0.143, 5.52], [4.873, 7.592, 4.462], [3.074, 9.18, 2.981], [6.472, 0.269, 2.078], [6.137, 9.855, 9.143], [1.509, 9.661, 5.59], [1.824, 7.129, 4.427], [9.191, 7.616, 3.111], [9.929, 0.312, 4.09], [5.474, 0.244, 4.154], [4.001, 1.114, 2.079], [4.866, 0.828, 7.609], [3.883, 8.041, 9.254], [9.147, 3.657, 9.821], [2.242, 4.464, 4.003], [7.528, 6.901, 5.687], [0.233, 2.193, 9.0]]}}, "run_times": ["melt and quench on the learned potential PET-MAD-S 1.6 (with VASP's single points, to correct its pressure), 6 runs (99 atoms): 5,224 to 6,038 s each on 4 vCPUs (AMD EPYC).", "r²SCAN+rVV10 relaxation in VASP, 6 runs (99 atoms): 237 to 1,113 s each on 16 vCPUs (AMD EPYC, Intel Xeon).", "r²SCAN response to a field in VASP, 4 runs (99 atoms): 608 to 1,198 s each on 16 vCPUs (AMD EPYC, Intel Xeon).", "r²SCAN+rVV10 force constants in VASP, 4 runs (99 atoms): 351 to 543 s each on 16 vCPUs (AMD EPYC).", "r²SCAN+rVV10 elastic constants in VASP, 6 runs (99 atoms): 620 to 1,027 s each on 16 vCPUs (AMD EPYC, Intel Xeon).", "HSE06 levels in VASP, 4 runs (99 atoms): 94 to 122 s each on 16 vCPUs (AMD EPYC, Intel Xeon).", "r²SCAN optical spectrum in VASP, 4 runs (99 atoms): 240 to 527 s each on 16 vCPUs (AMD EPYC, Intel Xeon)."]}